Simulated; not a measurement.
{"formula": "YAlTeO6", "space_group": "P-31c", "property": "point defect", "of": {"defect": "F on O's site"}, "method": {"name": "HSE06 supercell at one k-point, with the atoms held where r²SCAN left them after a search in PBEsol, and corrected for its size", "program": "VASP 6.6.1, with our DFT code for the band gap and the permittivities, and pydefect 0.10.1 for the correction"}, "notes": ["Charges from +1 to −1 were calculated, in a supercell of 72 atoms whose images lie 9.8 Å apart. There, at one mean-value k-point, away from Γ, VASP relaxed eleven defect structures with PBEsol, and then, with r²SCAN, the best at each charge that the defect held. A relaxation stops, often at its first step in the second functional, once it is predicted to gain under 4 meV more in the first or 8 meV in the second, and that gain is counted. One that runs out of steps may have up to 50 meV left. The size correction (after Kumagai and Oba) uses a static permittivity of 11.0 to 12.0 by axis.", "VASP then ran HSE06 on three of the defect's structures and on the perfect cell, with the atoms held. Those are the states that were stable in r²SCAN or might become so, and the hybrid hasn't tested any other charge. The valence-band top is the perfect cell's highest level, moved by r²SCAN's step from its k-point to the true top, and the gap of 5.6 eV is HSE06's by our DFT code. These values leave out spin–orbit coupling, which hardly changes the ground state's gap.", "Only the nearest neighbours are listed, so longer bonds may be left out.", "The remaining notes are on the crystal's structure and ground state.", "The gap in r²SCAN is typically 20 to 30% too narrow, by our tests."], "caution": "Some of these results are doubtful; see the notes after them.", "values": {"host_band_gap_eV": 5.64, "stable_charges": [1, -1], "further_charges_may_be_stable": true, "transition_levels": [{"charges": "+1/-1", "above_valence_band_eV": 3.71, "below_conduction_band_eV": 1.92}]}, "structure": {"cell": {"a": 5.017, "c": 9.79}, "sites": [["Y", "2b", 0, 0, 0], ["Al", "2c", "1/3", "2/3", 0.25], ["Te", "2d", "2/3", "1/3", 0.25], ["O", "12i", 0.002, 0.3666, 0.1421]], "relaxed_in": "r²SCAN", "starting_structure": "a calculated one from the Alexandria database"}, "ground_state": {"method": "r²SCAN", "program": "our DFT code", "energy_above_hull_meV_per_atom": 0, "magnetic_order": "none"}, "notes_on_the_results": {"notes": ["As the Fermi level rises through the gap, the defect's charge goes from +1 to −1. (+1/−1) lies 3.71 eV above the valence-band top and 1.92 eV below the conduction-band bottom. It takes more than one electron at once, but there the charge 0 lies 0.09 eV higher, so near that a negative U isn't shown.", "Counting from the valence-band top, the study from r²SCAN's energies, in the same gap, has (+1/−1) at 3.77 eV.", "At a charge of +1, it has 1 Al at 1.99 Å, 1 Te at 2.13 Å and 1 Y at 2.42 Å, where O had 1 Al at 1.91 Å, 1 Te at 1.92 Å and 1 Y at 2.30 Å. At a charge of −1, it has 1 Al at 1.88 Å and 1 Y at 2.21 Å, where O had 1 Al at 1.91 Å, 1 Te at 1.92 Å and 1 Y at 2.30 Å (of which 1 Te is now 2.56 Å away), and lies 0.7 Å off the site.", "HSE06 often makes so wide a gap too narrow, by a few tenths of an eV or, in the widest, by over 2 eV, so levels may lie further from one edge or both than is given, and one just inside the true gap may be missed."], "on_the_method": {"known_error": "Twenty donors' levels were 0.13 eV from measured ones on average, but the eight deeper than 0.1 eV were 0.3 off and the worst 1.2."}}, "run_times": {"this_property": ["Our DFT code, r²SCAN single point (18 atoms, 48 k-points): 6 s on 4 vCPUs (Intel Xeon 6975P-C).", "Our DFT code, HSE06 single point with band energies (18 atoms, 32 k-points, bands at 1 k-point): 27 s on 16 vCPUs (AMD EPYC).", "Our DFT code, r²SCAN single point with band energies (18 atoms, 108 k-points, bands at 4 k-points): 12 s on 4 vCPUs (Intel Xeon 6975P-C).", "Our DFT code, r²SCAN DFPT Γ-point phonons, permittivity and Born charges with their ground state (18 atoms, 48 k-points, further k-points of its own for the field's response): 51 s on 4 vCPUs (AMD EPYC 9R45).", "pydefect, finite-size charge corrections, 12 runs: 2 to 4 s each on 4 vCPUs, summing to 30 s.", "Its runs, timed or not, include those on the perfect crystal, and the semilocal search for the defect's structures."]}}